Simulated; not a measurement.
{"formula": "Sr2CuGa3", "space_group": "Fmmm", "property": "relaxed structure and formation energy", "method": {"name": "r²SCAN", "program": "dft", "known_error": "On alloys and other crystals with few anions or none in our tests, it missed measured formation enthalpies by 0.05 eV per atom and volumes by 1.5% on average. Its competing phases and elements may have used any of our builds. Put on one zero, their energies agreed within 0.13 meV per atom in nine of ten, but about one magnetic run in fifty ended in another state."}, "notes": ["A learned potential took the relaxation's first steps, and DFT finished it. No distortion of lower symmetry was looked for, except any that an order of spins or orbitals brings, so the crystal may be unstable against one.", "The hull is built from a list of measured and predicted phases of these elements, in the same method. Most of those were relaxed by a learned potential and then loosely by DFT, which in a few left the potential's cell as it was.", "In our tests the cohesive energies of 22 transition metals missed by 0.4 eV per atom on average, and a compound carries its elements' errors in proportion.", "The states at the Fermi level are averaged over about 0.1 eV.", "A label such as Sr1 counts that element's sites, in the structure's order.", "The formation energy is relative to fcc Sr (ferromagnetic in r²SCAN, unlike the real metal; the moments lower that metal by about 8 meV per Sr atom), fcc Cu and α-Ga.", "Our list of phases has no other structure of this formula, so none was compared."], "caution": "Some of these results are doubtful; see the notes after them.", "values": {"formation_energy_eV_per_atom": -0.43, "energy_above_hull_meV_per_atom": 48, "cohesive_energy_eV_per_atom": 3.1, "band_gap_eV": 0.0, "states_at_fermi_level_per_eV_per_atom": 0.4, "unenhanced_sommerfeld_coefficient_mJ_per_K2_per_mol_of_atoms": 0.94, "density_g_per_cm3": 5.02, "volume_Å3_per_atom": 24.7, "magnetic_order": "antiferromagnetic", "kind_of_order_is_decided_in_this_method": true, "net_moment_μB_per_formula_unit": 0.0, "dimensions_of_bonding": 3, "is_polar": false, "nearest_neighbours_Å": {"Cu–Ga": 2.48, "Sr–Cu": 3.32, "Sr–Ga": 3.33}, "neighbours": {"Sr1": "8 Ga at 3.36 Å and 4 Cu at 3.37 Å", "Sr2": "2 Cu at 3.32 Å and 10 Ga (4 at 3.33, 4 at 3.44 and 2 at 3.45 Å)", "Cu": "3 Ga (1 at 2.48 and 2 at 2.51 Å) and 6 Sr (2 at 3.32 and 4 at 3.37 Å)", "Ga1": "1 Cu at 2.48 Å, 2 Ga at 2.53 Å and 6 Sr (4 at 3.36 and 2 at 3.45 Å)", "Ga2": "1 Cu at 2.51 Å, 2 Ga at 2.53 and 2.57 Å and 6 Sr (2 at 3.33, 2 at 3.36 and 2 at 3.44 Å)"}, "lowest_mixture_of_other_formulas": [{"formula": "SrGa2", "space_group": "P6/mmm", "share_of_atoms": 0.528, "formation_energy_eV_per_atom": -0.602, "structure_is_from": "the Materials Project"}, {"formula": "SrCu2Ga", "space_group": "R-3m", "share_of_atoms": 0.333, "formation_energy_eV_per_atom": -0.279, "structure_is_from": "the Materials Project"}, {"formula": "Sr8Ga7", "space_group": "P2_13", "share_of_atoms": 0.139, "formation_energy_eV_per_atom": -0.481, "structure_is_from": "the Materials Project"}], "energy_above_that_mixture_meV_per_atom": 48}, "structure": {"cell": {"a": 8.959, "b": 8.747, "c": 15.129}, "sites": [["Sr", "8f", 0.25, 0.25, 0.25], ["Sr", "8g", 0.2415, 0, 0], ["Cu", "8i", 0, 0, 0.1668], ["Ga", "8i", 0, 0, 0.331], ["Ga", "16m", 0, 0.2497, 0.0849]], "relaxed_in": "r²SCAN", "before_relaxation": {"source": "a calculated one from the Alexandria database", "space_group": "Fmmm", "cell": {"a": 8.733, "b": 8.917, "c": 15.459}, "sites": [["Sr", "8f", 0.25, 0.25, 0.25], ["Sr", "8g", 0.2415, 0, 0], ["Cu", "8i", 0, 0, 0.1668], ["Ga", "8i", 0, 0, 0.3306], ["Ga", "16m", 0, 0.2494, 0.0849]]}}, "notes_on_the_results": {"notes": ["The relaxed crystal is itself among the listed phases, one from Alexandria.", "Only some starts reach its moments, and DFT often gives such a metal moments that the real one lacks, so this one's may not be real."]}, "run_times": {"relaxation_and_ground_state": ["The learned potential PET-MAD, first guess at the structure, which DFT may not use (12 atoms): 13 s on 4 vCPUs (Intel Xeon).", "r²SCAN single point, 10 runs: from 11 s (12 atoms, 32 k-points, spin-polarised) to 2.7 min (24 atoms, 144 k-points, spin-polarised) on 4 vCPUs, summing to 7.5 min.", "r²SCAN single point (24 atoms, 64 k-points, spin-polarised, light settings): 20 s on 16 vCPUs (Intel Xeon 6975P-C).", "r²SCAN relaxation (12 atoms, 147 k-points, 9 steps): 42 s on 4 vCPUs (AMD EPYC 9R45).", "r²SCAN relaxation, 2 runs: 21 s (12 atoms, 288 k-points, 6 steps) and 58 s (24 atoms, 144 k-points, spin-polarised, 4 steps) on 16 vCPUs.", "r²SCAN single point with band energies (24 atoms, 144 k-points, bands at 78 k-points, spin-polarised): 88 s on 16 vCPUs (AMD EPYC).", "Together these used 84 vCPU-minutes."]}}